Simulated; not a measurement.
{"formula": "CaRh2O4", "space_group": "Pnma", "property": "infrared spectrum", "method": {"name": "r²SCAN, from the harmonic vibrations at Γ and the Born charges", "program": "dft", "known_error": "In our tests of r²SCAN on 200 measured infrared and Raman lines of 41 crystals, half of the frequencies were within 1.6% and nine in ten within 7%, soft ones worst, but no intensity was compared with a measurement."}, "notes": ["By symmetry, the optical modes are 14Ag + 7B1g + 14B2g + 7B3g, seen in Raman spectra alone; 13B1u + 6B2u + 13B3u, seen in infrared spectra alone; and 7Au, seen in neither.", "Only a few kinds of bond are examined in naming a mode's motion, so it may also stretch others.", "The lines are at their harmonic, transverse frequencies. Stability away from Γ wasn't calculated. Intensities are areas, averaged over directions and for a mole of the formula as it's written. A relative one has the largest as 100, and is null where symmetry forbids the line. Brackets give the direction of the field that is absorbed. Only the main shares of the kinetic energy are given.", "The remaining notes are on the crystal's structure and ground state.", "In our tests on compounds of Rh, Ir, Pd, Pt or Au with oxygen or a halogen, the gap in r²SCAN was typically 30 to 50% narrower than HSE06's, which may itself be too wide."], "caution": "Some of these results are doubtful; see the notes after them.", "structure": {"cell": {"a": 9.027, "b": 3.116, "c": 10.775}, "sites": [["Ca", "4c", 0.2348, 0.25, 0.161], ["Rh", "4c", 0.0529, 0.25, 0.3838], ["Rh", "4c", 0.0911, 0.25, 0.9019], ["O", "4c", 0.0878, 0.25, 0.5733], ["O", "4c", 0.307, 0.25, 0.8323], ["O", "4c", 0.3818, 0.25, 0.5275], ["O", "4c", 0.4597, 0.25, 0.2888]], "relaxed_in": "r²SCAN", "starting_structure": "a measured one from the Crystallography Open Database"}, "values": {"infrared_active_lines": 32, "strongest_line_cm-1": 604, "its_intensity_km_per_mol": 600, "total_intensity_km_per_mol": 3566, "highest_polar_longitudinal_frequency_cm-1": 668, "lines": [{"frequency_cm-1": 97, "symmetry": "B3u (∥ a)", "relative_intensity": 0, "raman_active": false, "kinetic_energy": "Rh 75%, O 20%"}, {"frequency_cm-1": 100, "symmetry": "Ag", "relative_intensity": null, "raman_active": true, "kinetic_energy": "Rh 53%, O 32%"}, {"frequency_cm-1": 100, "symmetry": "Au", "relative_intensity": null, "raman_active": false, "kinetic_energy": "Rh 74%, O 20%"}, {"frequency_cm-1": 102, "symmetry": "B1u (∥ c)", "relative_intensity": 0, "raman_active": false, "kinetic_energy": "Rh 74%, O 21%"}, {"frequency_cm-1": 108, "symmetry": "Au", "relative_intensity": null, "raman_active": false, "kinetic_energy": "Rh 77%, O 18%"}, {"frequency_cm-1": 134, "symmetry": "B3u (∥ a)", "relative_intensity": 0, "raman_active": false, "kinetic_energy": "Rh 62%, O 19%, Ca 19%"}, {"frequency_cm-1": 139, "symmetry": "B1g", "relative_intensity": null, "raman_active": true, "kinetic_energy": "Rh 64%, O 18%, Ca 18%"}, {"frequency_cm-1": 142, "symmetry": "B2u (∥ b)", "relative_intensity": 0, "raman_active": false, "kinetic_energy": "Rh 81%, O 17%"}, {"frequency_cm-1": 153, "symmetry": "B1u (∥ c)", "relative_intensity": 0, "raman_active": false, "kinetic_energy": "Rh 51%, Ca 27%, O 22%"}, {"frequency_cm-1": 156, "symmetry": "B3g", "relative_intensity": null, "raman_active": true, "kinetic_energy": "Ca 81%"}, {"frequency_cm-1": 157, "symmetry": "B2g", "relative_intensity": null, "raman_active": true, "kinetic_energy": "Rh 54%, O 41%"}, {"frequency_cm-1": 162, "symmetry": "Ag", "relative_intensity": null, "raman_active": true, "kinetic_energy": "Ca 50%, Rh 29%, O 21%"}, {"frequency_cm-1": 168, "symmetry": "B1g", "relative_intensity": null, "raman_active": true, "kinetic_energy": "Ca 79%, Rh 16%"}, {"frequency_cm-1": 169, "symmetry": "Au", "relative_intensity": null, "raman_active": false, "kinetic_energy": "Ca 87%"}, {"frequency_cm-1": 179, "symmetry": "B2u (∥ b)", "relative_intensity": 13, "raman_active": false, "kinetic_energy": "Ca 84%"}, {"frequency_cm-1": 179, "symmetry": "B3g", "relative_intensity": null, "raman_active": true, "kinetic_energy": "Rh 86%"}, {"frequency_cm-1": 185, "symmetry": "B1u (∥ c)", "relative_intensity": 3, "raman_active": false, "kinetic_energy": "Rh 88%"}, {"frequency_cm-1": 190, "symmetry": "B2g", "relative_intensity": null, "raman_active": true, "kinetic_energy": "Rh 80%"}, {"frequency_cm-1": 195, "symmetry": "B3g", "relative_intensity": null, "raman_active": true, "kinetic_energy": "Rh 72%, Ca 17%"}, {"frequency_cm-1": 197, "symmetry": "B3u (∥ a)", "relative_intensity": 0, "raman_active": false, "kinetic_energy": "Rh 65%, Ca 21%"}, {"frequency_cm-1": 197, "symmetry": "Ag", "relative_intensity": null, "raman_active": true, "kinetic_energy": "Rh 59%, Ca 33%"}, {"frequency_cm-1": 212, "symmetry": "B2g", "relative_intensity": null, "raman_active": true, "kinetic_energy": "Rh 49%, Ca 27%, O 23%"}, {"frequency_cm-1": 217, "symmetry": "B3u (∥ a)", "relative_intensity": 2, "raman_active": false, "kinetic_energy": "O 68%, Ca 17%"}, {"frequency_cm-1": 218, "symmetry": "B1g", "relative_intensity": null, "raman_active": true, "kinetic_energy": "Rh 92%"}, {"frequency_cm-1": 224, "symmetry": "B1u (∥ c)", "relative_intensity": 0, "raman_active": false, "kinetic_energy": "O 71%, Rh 19%"}, {"frequency_cm-1": 232, "symmetry": "Ag", "relative_intensity": null, "raman_active": true, "kinetic_energy": "Rh 55%, O 44%"}, {"frequency_cm-1": 236, "symmetry": "B2g", "relative_intensity": null, "raman_active": true, "kinetic_energy": "Rh 38%, O 33%, Ca 29%"}, {"frequency_cm-1": 247, "symmetry": "B1u (∥ c)", "relative_intensity": 38, "raman_active": false, "kinetic_energy": "Ca 76%"}, {"frequency_cm-1": 250, "symmetry": "B3u (∥ a)", "relative_intensity": 33, "raman_active": false, "kinetic_energy": "Ca 63%, O 25%"}, {"frequency_cm-1": 263, "symmetry": "Ag", "relative_intensity": null, "raman_active": true, "kinetic_energy": "Ca 45%, Rh 31%, O 23%"}, {"frequency_cm-1": 263, "symmetry": "B2g", "relative_intensity": null, "raman_active": true, "kinetic_energy": "Ca 67%, Rh 27%"}, {"frequency_cm-1": 267, "symmetry": "B3u (∥ a)", "relative_intensity": 16, "raman_active": false, "kinetic_energy": "Ca 58%, Rh 35%"}, {"frequency_cm-1": 275, "symmetry": "B1u (∥ c)", "relative_intensity": 3, "raman_active": false, "kinetic_energy": "Ca 66%, Rh 23%"}, {"frequency_cm-1": 278, "symmetry": "B2g", "relative_intensity": null, "raman_active": true, "kinetic_energy": "Ca 52%, Rh 35%"}, {"frequency_cm-1": 279, "symmetry": "Ag", "relative_intensity": null, "raman_active": true, "kinetic_energy": "Rh 54%, Ca 36%"}, {"frequency_cm-1": 292, "symmetry": "Ag", "relative_intensity": null, "raman_active": true, "kinetic_energy": "Rh 64%, O 18%, Ca 18%"}, {"frequency_cm-1": 307, "symmetry": "B2g", "relative_intensity": null, "raman_active": true, "kinetic_energy": "Rh 73%, O 22%"}, {"frequency_cm-1": 388, "symmetry": "B3u (∥ a)", "relative_intensity": 1, "raman_active": false, "kinetic_energy": "O 91%"}, {"frequency_cm-1": 423, "symmetry": "B1u (∥ c)", "relative_intensity": 2, "raman_active": false, "kinetic_energy": "O 96%"}, {"frequency_cm-1": 437, "symmetry": "Ag", "relative_intensity": null, "raman_active": true, "kinetic_energy": "O 74%, Rh 26%"}, {"frequency_cm-1": 448, "symmetry": "B2g", "relative_intensity": null, "raman_active": true, "kinetic_energy": "O 84%"}, {"frequency_cm-1": 464, "symmetry": "Ag", "relative_intensity": null, "raman_active": true, "kinetic_energy": "O 90%", "motion": "stretches Rh–O"}, {"frequency_cm-1": 467, "symmetry": "B2g", "relative_intensity": null, "raman_active": true, "kinetic_energy": "O 90%", "motion": "stretches Rh–O"}, {"frequency_cm-1": 478, "symmetry": "B3u (∥ a)", "relative_intensity": 90, "raman_active": false, "kinetic_energy": "O 85%", "motion": "stretches Rh–O"}, {"frequency_cm-1": 481, "symmetry": "B2u (∥ b)", "relative_intensity": 6, "raman_active": false, "kinetic_energy": "O 84%, Rh 16%", "motion": "stretches Rh–O"}, {"frequency_cm-1": 481, "symmetry": "B3g", "relative_intensity": null, "raman_active": true, "kinetic_energy": "O 94%", "motion": "stretches Rh–O"}, {"frequency_cm-1": 482, "symmetry": "B1g", "relative_intensity": null, "raman_active": true, "kinetic_energy": "O 94%", "motion": "stretches Rh–O"}, {"frequency_cm-1": 487, "symmetry": "B1u (∥ c)", "relative_intensity": 0, "raman_active": false, "kinetic_energy": "O 86%", "motion": "stretches Rh–O"}, {"frequency_cm-1": 488, "symmetry": "Au", "relative_intensity": null, "raman_active": false, "kinetic_energy": "O 89%", "motion": "stretches Rh–O"}, {"frequency_cm-1": 490, "symmetry": "Au", "relative_intensity": null, "raman_active": false, "kinetic_energy": "O 94%", "motion": "stretches Rh–O"}, {"frequency_cm-1": 493, "symmetry": "B2u (∥ b)", "relative_intensity": 28, "raman_active": false, "kinetic_energy": "O 98%", "motion": "stretches Rh–O"}, {"frequency_cm-1": 494, "symmetry": "Ag", "relative_intensity": null, "raman_active": true, "kinetic_energy": "O 93%", "motion": "stretches Rh–O"}, {"frequency_cm-1": 494, "symmetry": "B2g", "relative_intensity": null, "raman_active": true, "kinetic_energy": "O 95%", "motion": "stretches Rh–O"}, {"frequency_cm-1": 496, "symmetry": "B3u (∥ a)", "relative_intensity": 20, "raman_active": false, "kinetic_energy": "O 84%, Rh 16%", "motion": "stretches Rh–O"}, {"frequency_cm-1": 501, "symmetry": "B3g", "relative_intensity": null, "raman_active": true, "kinetic_energy": "O 94%", "motion": "stretches Rh–O"}, {"frequency_cm-1": 502, "symmetry": "B1u (∥ c)", "relative_intensity": 17, "raman_active": false, "kinetic_energy": "O 85%", "motion": "stretches Rh–O"}, {"frequency_cm-1": 503, "symmetry": "B1g", "relative_intensity": null, "raman_active": true, "kinetic_energy": "O 96%", "motion": "stretches Rh–O"}, {"frequency_cm-1": 512, "symmetry": "Ag", "relative_intensity": null, "raman_active": true, "kinetic_energy": "O 97%", "motion": "stretches Rh–O"}, {"frequency_cm-1": 515, "symmetry": "B2g", "relative_intensity": null, "raman_active": true, "kinetic_energy": "O 98%", "motion": "stretches Rh–O"}, {"frequency_cm-1": 522, "symmetry": "B1g", "relative_intensity": null, "raman_active": true, "kinetic_energy": "O 94%", "motion": "stretches Rh–O"}, {"frequency_cm-1": 528, "symmetry": "B3g", "relative_intensity": null, "raman_active": true, "kinetic_energy": "O 94%", "motion": "stretches Rh–O"}, {"frequency_cm-1": 531, "symmetry": "B1u (∥ c)", "relative_intensity": 81, "raman_active": false, "kinetic_energy": "O 87%", "motion": "stretches Rh–O"}, {"frequency_cm-1": 536, "symmetry": "B2u (∥ b)", "relative_intensity": 73, "raman_active": false, "kinetic_energy": "O 94%", "motion": "stretches Rh–O"}, {"frequency_cm-1": 537, "symmetry": "Ag", "relative_intensity": null, "raman_active": true, "kinetic_energy": "O 96%", "motion": "stretches Rh–O"}, {"frequency_cm-1": 537, "symmetry": "B3u (∥ a)", "relative_intensity": 11, "raman_active": false, "kinetic_energy": "O 96%", "motion": "stretches Rh–O"}, {"frequency_cm-1": 540, "symmetry": "Au", "relative_intensity": null, "raman_active": false, "kinetic_energy": "O 89%", "motion": "stretches Rh–O"}, {"frequency_cm-1": 549, "symmetry": "B2g", "relative_intensity": null, "raman_active": true, "kinetic_energy": "O 94%", "motion": "stretches Rh–O"}, {"frequency_cm-1": 552, "symmetry": "B1u (∥ c)", "relative_intensity": 20, "raman_active": false, "kinetic_energy": "O 90%", "motion": "stretches Rh–O"}, {"frequency_cm-1": 570, "symmetry": "B3u (∥ a)", "relative_intensity": 0, "raman_active": false, "kinetic_energy": "O 91%", "motion": "stretches Rh–O"}, {"frequency_cm-1": 571, "symmetry": "B1u (∥ c)", "relative_intensity": 0, "raman_active": false, "kinetic_energy": "O 91%", "motion": "stretches Rh–O"}, {"frequency_cm-1": 572, "symmetry": "Ag", "relative_intensity": null, "raman_active": true, "kinetic_energy": "O 99%"}, {"frequency_cm-1": 574, "symmetry": "B2g", "relative_intensity": null, "raman_active": true, "kinetic_energy": "O 96%", "motion": "stretches Rh–O"}, {"frequency_cm-1": 584, "symmetry": "B3u (∥ a)", "relative_intensity": 2, "raman_active": false, "kinetic_energy": "O 84%", "motion": "stretches Rh–O"}, {"frequency_cm-1": 596, "symmetry": "B3g", "relative_intensity": null, "raman_active": true, "kinetic_energy": "O 88%", "motion": "stretches Rh–O"}, {"frequency_cm-1": 598, "symmetry": "B1g", "relative_intensity": null, "raman_active": true, "kinetic_energy": "O 87%", "motion": "stretches Rh–O"}, {"frequency_cm-1": 599, "symmetry": "Au", "relative_intensity": null, "raman_active": false, "kinetic_energy": "O 87%", "motion": "stretches Rh–O"}, {"frequency_cm-1": 604, "symmetry": "B2u (∥ b)", "relative_intensity": 100, "raman_active": false, "kinetic_energy": "O 84%, Rh 16%", "motion": "stretches Rh–O"}, {"frequency_cm-1": 646, "symmetry": "B3u (∥ a)", "relative_intensity": 1, "raman_active": false, "kinetic_energy": "O 94%", "motion": "stretches Rh–O"}, {"frequency_cm-1": 647, "symmetry": "B1u (∥ c)", "relative_intensity": 32, "raman_active": false, "kinetic_energy": "O 94%", "motion": "stretches Rh–O"}, {"frequency_cm-1": 651, "symmetry": "Ag", "relative_intensity": null, "raman_active": true, "kinetic_energy": "O 93%", "motion": "stretches Rh–O"}, {"frequency_cm-1": 662, "symmetry": "B2g", "relative_intensity": null, "raman_active": true, "kinetic_energy": "O 92%", "motion": "stretches Rh–O"}]}, "ground_state": {"method": "r²SCAN", "program": "dft", "energy_above_hull_meV_per_atom": 0, "magnetic_order": "none"}, "notes_on_the_results": {"notes": ["The second strongest line, at 478 cm⁻¹, is 90% as strong as the strongest, so a small error could make them change places.", "The Born charges, as means over directions and each element's atoms, are 2.93 for Ca, 2.20 for Rh and −1.83 for O. A line's dipole needn't follow from the mean Born charges, since their principal values run from 0.91 to 2.91 for Rh and from −2.40 to −0.89 for O."]}, "run_times": {"this_property": ["r²SCAN DFPT Γ-point phonons, permittivity and Born charges with their ground state (28 atoms, 84 k-points, further k-points of its own for the field's response): 1.9 min on 16 vCPUs (AMD EPYC)."]}}